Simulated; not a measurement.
{"material": "amorphous SiO₂/largely crystalline HfO₂ with an oxide layer of 75% Mg and 25% Sr", "family": "dipole layers between amorphous silica and largely crystalline hafnia", "design": {"dopant": "Sr", "codopant": "Mg", "share": 75}, "added_cations_1e14_per_cm2": {"Mg": 5.44, "Sr": 1.81}, "method": "Learned potentials made this structure. NEP89 quenched the two films, and PET-MAD relaxed them, and then, with every mass set to 25 u, melted the middle of the stack at 5000 K, held it at 3200 K for 4.5 ps, cooled it to 1400 K in 9 ps and then to 100 K, and relaxed it. r²SCAN at 500 eV (PAW, Γ point, dipole correction) then relaxed it for up to 12 steps, towards 0.12 eV/Å. Atoms tagged 0 stayed where the potentials put them, and those tagged 2 moved as one body. The undoped stacks' and crystalline oxides' values were calculated beforehand in the DFT code, with the same PAW files. A threshold shift is the vacuum step of a blank, which is the same stack with a layer of HfO₂, less this stack's.", "check_against_measurements": "This method missed its check: for six elements, differences between mean shifts were 0.32 V off, where 0.25 was allowed and predicting no change gives 0.44. That supports a large change's direction, and not its size. The other quantities are unchecked. Measured with Sr alone, in other stacks: the most negative of five caps of unknown dose (Kirsch et al., Applied Physics Letters, 2008), whose shifts were 0.25 to 0.6 V in size (Sivasubramani et al., VLSI Symposium 2007).", "limits": "There is no silicon channel, gate metal or fixed charge, and the layer was put at the interface by hand. The potentials have no explicit long-range electrostatics. PET-MAD's energies favour large dipoles more than r²SCAN's do, so it probably exaggerates differences between layers. The slab's free faces can set its gap. The melt's height is fixed by an assumed volume for each oxide, which the added thickness mostly repeats.", "note": "This is one small glass. Its step scatters from glass to glass by 0.6 to 1.2 V, depending on the layer, so only the mean of many is a prediction. A state's shares are as the DFT code divides it among the atoms, and another division would give other shares.", "zero_of_the_shifts": "The blank only adds HfO₂ to HfO₂, which should shift nothing, yet its vacuum step lies 0.26 ± 0.05 V from that of the stack with no layer, for an unknown cause. So the zero of these shifts is unsure by about that much, and those from the blank were mostly more negative than the measured ones.", "threshold_shift_of_all_cells_V": {"mean": -0.595, "standard_error": 0.08, "cells": 128, "mean_from_the_stack_with_no_layer": -0.33}, "r2SCAN": {"vacuum_step_hafnia_less_silica_eV": 0.602, "slab_gap_eV": 3.384, "highest_filled_state_shares": {"O": 0.95, "Si": 0.0, "Hf": 0.05, "Mg": 0.0, "Sr": 0.0}, "lowest_empty_state_shares": {"O": 0.68, "Si": 0.25, "Hf": 0.0, "Mg": 0.06, "Sr": 0.0}, "threshold_shift_V": -1.35, "largest_force_left_eV_per_angstrom": 0.091, "dopants": {"Mg": {"effective_coordination_number": 4.01, "oxygen_bond_angstrom": 2.007, "share_of_its_oxygens_on_Si": 0.43, "share_of_its_oxygens_on_Hf": 0.57}, "Sr": {"effective_coordination_number": 5.51, "oxygen_bond_angstrom": 2.563, "share_of_its_oxygens_on_Si": 0.5, "share_of_its_oxygens_on_Hf": 0.58}}, "Si_O_Si_bridges": 43, "oxygens_on_one_Si": 10, "O_O_bonds": 0}, "structure_from_the_learned_potentials": {"cell_angstrom": [10.5, 10.5, 28.0], "elements": "O Si Si O Si Si O O O O O O O O Si Si O Si O O Si O Si O O O O O O O O O Si Si Si Si O Si O O O O O O O O O Si Si Si O O Si O Si Si Si O O Si O Si O O O O O O O O Si O O O O Hf O Hf Hf O O Hf O O Hf O O O O O O O O O Hf O O O O Hf Hf O Hf Hf Hf O O Hf O Hf O O Hf Hf Hf O Hf O Hf Hf O Hf O O O O O O O O O O O O Hf O O Hf O O Hf Hf O O O Mg O Sr O Mg Mg O Mg O O Sr Mg Mg O O", "tags": "0011110101001001111010101000011110000011100111111000010001011110000010012121122121112112222211121212122112222122222112121111111221211112222112121111111111111111", "positions_angstrom": [[3.792, 8.636, 7.564], [7.759, 6.128, 5.831], [9.542, 1.488, 9.437], [5.624, 7.055, 12.195], [0.035, 8.779, 8.886], [1.578, 2.628, 10.965], [2.529, 9.743, 5.635], [4.208, 5.037, 9.748], [0.84, 8.974, 7.438], [9.517, 7.518, 8.638], [9.82, 1.981, 7.967], [0.315, 0.647, 5.947], [0.831, 8.69, 10.207], [5.934, 2.507, 5.541], [5.158, 8.145, 8.306], [6.01, 0.602, 11.783], [6.715, 1.867, 12.491], [3.148, 1.233, 8.951], [4.443, 0.795, 12.116], [5.305, 6.587, 7.923], [1.515, 5.179, 12.888], [7.894, 6.068, 7.442], [5.22, 4.156, 10.666], [7.062, 10.428, 5.495], [5.543, 2.726, 9.997], [6.581, 5.103, 5.383], [7.075, 1.338, 7.693], [5.059, 8.904, 5.258], [7.426, 7.683, 5.422], [5.254, 8.431, 9.887], [7.678, 8.017, 10.602], [6.474, 0.454, 10.109], [8.158, 3.98, 10.637], [0.003, 4.905, 5.97], [1.467, 10.311, 6.72], [2.9, 5.617, 5.764], [6.392, 8.9, 7.563], [5.436, 4.038, 5.848], [4.625, 4.101, 12.134], [6.299, 9.569, 12.182], [8.266, 2.445, 9.939], [0.161, 3.307, 5.817], [8.515, 2.015, 5.644], [6.732, 4.756, 10.553], [2.084, 1.509, 12.056], [0.197, 1.928, 10.449], [2.63, 2.59, 9.704], [7.374, 3.17, 13.337], [6.044, 1.592, 8.98], [7.073, 1.446, 6.074], [10.377, 5.223, 7.569], [4.625, 1.343, 8.272], [3.629, 8.592, 5.928], [9.087, 4.994, 9.768], [6.535, 8.962, 5.924], [9.963, 1.967, 6.347], [4.356, 5.309, 8.188], [1.459, 4.093, 11.599], [9.2, 5.596, 5.249], [2.998, 0.161, 11.657], [3.105, 0.049, 10.043], [6.258, 8.195, 11.26], [9.413, 10.29, 9.207], [1.372, 5.433, 5.296], [4.016, 4.548, 5.177], [2.956, 5.472, 7.39], [5.168, 4.098, 7.464], [2.117, 0.875, 7.794], [8.439, 3.78, 12.219], [3.246, 7.139, 5.356], [9.157, 5.873, 8.422], [8.045, 2.487, 14.606], [4.414, 7.23, 22.823], [2.838, 3.36, 16.953], [0.916, 10.044, 22.778], [6.04, 10.085, 18.71], [7.864, 9.844, 15.399], [0.916, 3.425, 21.288], [4.416, 8.676, 21.301], [2.933, 6.044, 12.996], [6.168, 4.84, 20.806], [2.687, 4.487, 18.686], [7.938, 4.115, 19.061], [2.749, 8.527, 17.028], [4.415, 3.424, 21.29], [4.717, 6.597, 15.279], [4.456, 8.744, 19.14], [6.168, 10.089, 20.816], [0.915, 4.79, 22.763], [7.913, 10.044, 22.777], [7.918, 4.791, 22.763], [2.666, 4.838, 20.807], [9.084, 1.208, 16.819], [1.348, 5.754, 17.987], [2.598, 9.95, 18.69], [7.913, 1.986, 22.819], [6.54, 6.576, 17.523], [7.913, 7.231, 22.822], [8.158, 6.84, 15.375], [6.164, 6.086, 22.393], [7.973, 8.203, 16.874], [4.413, 1.984, 22.821], [0.916, 8.678, 21.303], [0.34, 1.929, 16.995], [4.862, 5.743, 13.377], [2.666, 2.31, 21.006], [9.666, 7.563, 21.011], [7.915, 8.677, 21.302], [9.664, 10.09, 20.821], [6.098, 4.975, 18.669], [6.164, 7.563, 21.01], [2.665, 10.091, 20.819], [9.665, 6.085, 22.393], [9.664, 0.843, 22.402], [2.665, 6.086, 22.393], [1.11, 8.627, 19.192], [9.786, 4.823, 18.601], [0.915, 1.986, 22.818], [7.305, 1.13, 15.904], [6.165, 0.839, 22.4], [9.883, 8.91, 16.672], [0.633, 7.634, 17.491], [6.561, 1.326, 17.807], [4.159, 0.725, 18.341], [0.892, 3.562, 19.207], [5.177, 1.656, 15.51], [7.668, 8.946, 18.926], [9.664, 2.311, 21.007], [4.419, 10.042, 22.775], [4.154, 5.957, 18.397], [4.416, 4.79, 22.763], [0.876, 6.773, 15.63], [9.372, 6.689, 18.008], [1.335, 0.827, 18.266], [4.601, 7.522, 17.206], [9.666, 4.838, 20.806], [6.163, 2.311, 21.007], [7.914, 3.425, 21.288], [2.666, 7.564, 21.011], [4.539, 3.531, 19.155], [4.754, 2.355, 17.294], [2.665, 0.841, 22.401], [5.91, 9.04, 16.935], [0.915, 7.23, 22.822], [6.483, 4.452, 13.929], [1.169, 4.899, 15.976], [6.005, 3.993, 16.946], [2.436, 8.195, 14.514], [1.542, 4.223, 14.199], [9.855, 7.137, 14.373], [7.67, 9.364, 9.273], [10.205, 3.904, 16.851], [6.841, 5.425, 15.744], [2.535, 9.369, 12.417], [0.406, 6.35, 12.762], [2.879, 2.175, 14.357], [9.948, 10.164, 15.127], [0.712, 8.344, 12.065], [0.958, 1.098, 15.346], [0.036, 8.88, 13.79]]}, "structure_after_r2SCAN": {"cell_angstrom": [10.5, 10.5, 28.0], "elements": "O Si Si O Si Si O O O O O O O O Si Si O Si O O Si O Si O O O O O O O O O Si Si Si Si O Si O O O O O O O O O Si Si Si O O Si O Si Si Si O O Si O Si O O O O O O O O Si O O O O Hf O Hf Hf O O Hf O O Hf O O O O O O O O O Hf O O O O Hf Hf O Hf Hf Hf O O Hf O Hf O O Hf Hf Hf O Hf O Hf Hf O Hf O O O O O O O O O O O O Hf O O Hf O O Hf Hf O O O Mg O Sr O Mg Mg O Mg O O Sr Mg Mg O O", "tags": "0011110101001001111010101000011110000011100111111000010001011110000010012121122121112112222211121212122112222122222112121111111221211112222112121111111111111111", "positions_angstrom": [[3.792, 8.636, 7.564], [7.759, 6.128, 5.831], [9.617, 1.438, 9.44], [5.781, 6.879, 12.189], [0.084, 8.745, 8.905], [1.695, 2.435, 11.012], [2.529, 9.743, 5.635], [4.284, 4.968, 9.747], [0.84, 8.974, 7.438], [9.528, 7.525, 8.596], [9.82, 1.981, 7.967], [0.315, 0.647, 5.947], [0.894, 8.548, 10.205], [5.934, 2.507, 5.541], [5.158, 8.145, 8.306], [6.158, 0.407, 11.71], [6.91, 1.638, 12.395], [3.177, 1.147, 8.945], [4.586, 0.619, 12.023], [5.305, 6.587, 7.923], [1.878, 4.94, 12.902], [7.894, 6.068, 7.442], [5.282, 4.045, 10.656], [7.062, 10.428, 5.495], [5.638, 2.631, 9.992], [6.581, 5.103, 5.383], [7.075, 1.338, 7.693], [5.059, 8.904, 5.258], [7.426, 7.683, 5.422], [5.227, 8.348, 9.9], [7.661, 7.791, 10.416], [6.538, 0.312, 10.026], [8.238, 3.899, 10.63], [0.003, 4.905, 5.97], [1.467, 10.311, 6.72], [2.9, 5.617, 5.764], [6.392, 8.9, 7.563], [5.436, 4.038, 5.848], [4.704, 3.873, 12.121], [6.468, 9.386, 12.11], [8.339, 2.372, 9.924], [0.161, 3.307, 5.817], [8.515, 2.015, 5.644], [6.796, 4.649, 10.605], [2.2, 1.249, 12.032], [0.292, 1.817, 10.447], [2.717, 2.473, 9.737], [7.64, 2.864, 13.274], [6.06, 1.497, 8.972], [7.073, 1.446, 6.074], [10.377, 5.223, 7.569], [4.625, 1.343, 8.272], [3.629, 8.592, 5.928], [9.104, 4.956, 9.74], [6.535, 8.962, 5.924], [9.963, 1.967, 6.347], [4.356, 5.309, 8.188], [1.679, 3.902, 11.605], [9.2, 5.596, 5.249], [3.137, -0.057, 11.581], [3.176, -0.099, 9.959], [6.312, 8.012, 11.196], [9.502, 10.232, 9.196], [1.372, 5.433, 5.296], [4.016, 4.548, 5.177], [2.956, 5.472, 7.39], [5.168, 4.098, 7.464], [2.117, 0.875, 7.794], [8.625, 3.614, 12.166], [3.246, 7.139, 5.356], [9.157, 5.873, 8.422], [8.429, 2.139, 14.437], [5.034, 6.508, 22.728], [3.395, 2.628, 16.878], [1.537, 9.322, 22.683], [6.635, 9.459, 18.631], [8.362, 9.368, 15.399], [1.536, 2.703, 21.193], [5.037, 7.954, 21.206], [3.218, 5.92, 12.984], [6.788, 4.118, 20.711], [3.287, 3.85, 18.595], [8.542, 3.425, 18.932], [3.314, 7.961, 16.999], [5.035, 2.702, 21.195], [5.19, 6.06, 15.292], [5.056, 8.087, 19.066], [6.788, 9.367, 20.721], [1.535, 4.068, 22.668], [8.534, 9.322, 22.682], [8.538, 4.069, 22.668], [3.286, 4.116, 20.712], [9.892, 0.749, 16.436], [2.0, 5.149, 17.828], [3.183, 9.319, 18.63], [8.533, 1.264, 22.724], [7.089, 5.948, 17.467], [8.533, 6.509, 22.726], [8.625, 6.295, 15.295], [6.785, 5.364, 22.298], [8.479, 7.615, 16.813], [5.034, 1.262, 22.726], [1.536, 7.956, 21.208], [1.205, 1.388, 16.873], [5.121, 5.489, 13.368], [3.287, 1.588, 20.91], [10.286, 6.841, 20.916], [8.536, 7.955, 21.206], [10.285, 9.368, 20.726], [6.695, 4.311, 18.579], [6.785, 6.841, 20.915], [3.285, 9.369, 20.723], [10.285, 5.363, 22.298], [10.284, 0.121, 22.307], [3.285, 5.364, 22.298], [1.713, 7.969, 19.12], [10.367, 4.142, 18.507], [1.536, 1.264, 22.722], [7.96, 0.699, 15.826], [6.785, 0.117, 22.304], [10.397, 8.309, 16.614], [1.148, 7.023, 17.452], [7.195, 0.697, 17.703], [4.775, 0.062, 18.254], [1.508, 2.899, 19.083], [5.768, 1.078, 15.397], [8.256, 8.297, 18.829], [10.285, 1.589, 20.912], [5.04, 9.32, 22.68], [4.755, 5.3, 18.365], [5.037, 4.068, 22.668], [1.415, 6.366, 15.522], [9.957, 6.01, 17.938], [1.888, 0.179, 18.232], [5.12, 6.92, 17.221], [10.286, 4.116, 20.71], [6.784, 1.589, 20.911], [8.534, 2.703, 21.193], [3.286, 6.842, 20.916], [5.137, 2.856, 19.045], [5.337, 1.692, 17.201], [3.286, 0.119, 22.305], [6.458, 8.4, 16.883], [1.536, 6.508, 22.727], [6.678, 4.064, 13.866], [1.64, 4.491, 15.884], [6.574, 3.357, 16.844], [2.772, 8.216, 14.587], [2.106, 3.887, 14.126], [10.311, 6.777, 14.38], [7.78, 9.234, 9.221], [10.848, 3.307, 16.747], [7.233, 4.923, 15.645], [2.821, 9.084, 12.285], [0.679, 6.004, 12.739], [3.566, 1.877, 14.212], [10.444, 9.71, 15.193], [1.065, 7.979, 12.032], [1.891, 0.432, 15.298], [0.463, 8.531, 13.773]]}, "run_times": ["melt and quench of 2 cells with the learned potential PET-MAD, 64 runs (160 atoms): 2,382 to 5,599 s each on 4 vCPUs (AMD EPYC, Intel Xeon).", "r²SCAN relaxation, 128 runs (160 atoms): 110 to 929 s each on 16 vCPUs (AMD EPYC, Intel Xeon).", "HSE06 single point, 4 runs (160 atoms): 426 to 671 s each on 16 vCPUs (AMD EPYC)."]}